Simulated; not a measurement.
{"formula": "InZrTaO6", "space_group": "P-31c", "property": "refractive index and optical absorption", "method": {"name": "r²SCAN by independent particles, moved to HSE06's gap, without excitons, local fields, phonons or spin–orbit coupling", "program": "dft", "known_error": "In our tests on 54 crystals with direct gaps over 1.2 eV, it missed the refractive index measured below the gap by 3% on average, while Abbe numbers were about a quarter too high, and absorption near the edge was often only half the measured."}, "notes": ["The onsets share the error of HSE06's gap. In our tests on 35 oxides of early transition metals to which it gave over 4 eV, HSE06's gap was always wider than the measured one, mostly an edge of absorption, by 1.0 eV on average.", "Coordinates of k are in the reciprocal axes of the conventional cell.", "The remaining notes are on the crystal's structure and ground state.", "In a wide-gap oxide of Ti, V, Nb, Ta, Mo or W, the gap in r²SCAN is typically 0 to 15% below the measured edge of absorption, by our tests."], "values": {"refractive_index_at_long_wavelengths": 2.08, "electronic_permittivity": 4.33, "refractive_index_at_589_nm": 2.13, "refractive_index_at_589_nm_by_polarisation": {"across c": 2.18, "along c": 2.03}, "birefringence_at_long_wavelengths": 0.142, "birefringence_at_589_nm": 0.151, "abbe_number": 33, "onset_of_direct_absorption_at_1_per_μm_eV": 5.15, "onset_above_band_gap_eV": 0.62, "onset_of_direct_absorption_at_10_per_μm_eV": 5.59, "direct_absorption_at_589_nm_per_μm": 0, "efficiency_of_an_ideal_solar_cell_0.5_μm_thick_by_direct_absorption_percent": 0.0}, "structure": {"cell": {"a": 5.332, "c": 9.08}, "sites": [["In", "2b", 0, 0, 0], ["Zr", "2c", "1/3", "2/3", 0.25], ["Ta", "2d", "2/3", "1/3", 0.25], ["O", "12i", 0.0154, 0.3545, 0.6329]], "relaxed_in": "r²SCAN", "starting_structure": "a calculated one from the Alexandria database"}, "ground_state": {"method": "r²SCAN", "program": "dft", "energy_above_hull_meV_per_atom": 106, "magnetic_order": "none"}, "notes_on_the_results": {"notes": ["Every transition is moved up by 1.04 eV, which makes the least direct gap 4.68 eV, as in HSE06. The band gap in HSE06 is 4.53 eV, and without phonons nothing is absorbed between the two.", "The transition across r²SCAN's least direct gap, at a point near k = (0.66, −0.33, 0.4), is forbidden or nearly so: its Kane energy 2|p|²/m is under 0.01 eV. The first transition at that point whose mean Kane energy is 1 eV or more lies 1.12 eV higher.", "Direct absorption that is under 1 per μm, but can still matter in a thick piece, begins at the least direct gap of 4.68 eV.", "Some polarisation reaches 1 per μm at 5.13 eV, and at 5.21 eV all of them do, a spread of 0.08 eV. By axis, it is first reached at 5.21 eV across c and 5.13 eV along c.", "Up to 12 eV, the mean ε₂, smoothed by 0.1 eV, has a peak of 7.2 at 6.5 eV."]}, "run_times": {"this_property": ["HSE06 single point with band energies (18 atoms, 32 k-points, bands at 2 k-points): 22 s on 16 vCPUs (AMD EPYC).", "r²SCAN single point with independent-particle optics (18 atoms, 75 k-points, 145 bands, k·p interpolation between the k-points): 77 s on 4 vCPUs (AMD EPYC).", "r²SCAN single point with independent-particle optics (18 atoms, 75 k-points, 1 k-point for the optics, 50 empty bands): 15 s on 4 vCPUs (AMD EPYC).", "Together these used 12 vCPU-minutes."]}}